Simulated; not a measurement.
{"material": "amorphous SiO₂/largely crystalline HfO₂ with an oxide layer of 50% Ca and 50% Sc", "family": "dipole layers between amorphous silica and largely crystalline hafnia", "design": {"dopant": "Sc", "codopant": "Ca", "share": 50}, "added_cations_1e14_per_cm2": {"Ca": 3.63, "Sc": 3.63}, "method": "Learned potentials made this structure. NEP89 quenched the two films, and PET-MAD relaxed them, and then, with every mass set to 25 u, melted the middle of the stack at 5000 K, held it at 3200 K for 4.5 ps, cooled it to 1400 K in 9 ps and then to 100 K, and relaxed it. r²SCAN at 500 eV (PAW, Γ point, dipole correction) then relaxed it for up to 12 steps, towards 0.12 eV/Å. Atoms tagged 0 stayed where the potentials put them, and those tagged 2 moved as one body. The undoped stacks' and crystalline oxides' values were calculated beforehand in the DFT code, with the same PAW files. A threshold shift is the vacuum step of a blank, which is the same stack with a layer of HfO₂, less this stack's.", "check_against_measurements": "This method missed its check: for six elements, differences between mean shifts were 0.32 V off, where 0.25 was allowed and predicting no change gives 0.44. That supports a large change's direction, and not its size. The other quantities are unchecked. No measured shift was compared for Ca. Measured with Sc alone, in other stacks: −0.05 V for a whole film of its oxide, with fixed charge taken out (Adachi et al., ECS Transactions 11(4), 157, 2007).", "limits": "There is no silicon channel, gate metal or fixed charge, and the layer was put at the interface by hand. The potentials have no explicit long-range electrostatics. PET-MAD's energies favour large dipoles more than r²SCAN's do, so it probably exaggerates differences between layers. The slab's free faces can set its gap. The melt's height is fixed by an assumed volume for each oxide, which the added thickness mostly repeats.", "note": "This is one small glass. Its step scatters from glass to glass by 0.6 to 1.2 V, depending on the layer, so only the mean of many is a prediction. A state's shares are as the DFT code divides it among the atoms, and another division would give other shares.", "zero_of_the_shifts": "The blank only adds HfO₂ to HfO₂, which should shift nothing, yet its vacuum step lies 0.26 ± 0.05 V from that of the stack with no layer, for an unknown cause. So the zero of these shifts is unsure by about that much, and those from the blank were mostly more negative than the measured ones.", "threshold_shift_of_all_cells_V": {"mean": -0.496, "standard_error": 0.076, "cells": 128, "mean_from_the_stack_with_no_layer": -0.231}, "r2SCAN": {"vacuum_step_hafnia_less_silica_eV": -1.917, "slab_gap_eV": 4.021, "highest_filled_state_shares": {"O": 0.95, "Si": 0.02, "Hf": 0.01, "Sc": 0.01, "Ca": 0.01}, "lowest_empty_state_shares": {"O": 0.4, "Si": 0.0, "Hf": 0.6, "Sc": 0.0, "Ca": 0.0}, "threshold_shift_V": 0.346, "largest_force_left_eV_per_angstrom": 0.086, "dopants": {"Ca": {"effective_coordination_number": 4.7, "oxygen_bond_angstrom": 2.348, "share_of_its_oxygens_on_Si": 0.29, "share_of_its_oxygens_on_Hf": 0.71}, "Sc": {"effective_coordination_number": 5.01, "oxygen_bond_angstrom": 2.085, "share_of_its_oxygens_on_Si": 0.35, "share_of_its_oxygens_on_Hf": 0.71}}, "Si_O_Si_bridges": 43, "oxygens_on_one_Si": 10, "O_O_bonds": 0}, "structure_from_the_learned_potentials": {"cell_angstrom": [10.5, 10.5, 29.0], "elements": "O Si Si O O Si Si O O Si O O O O O O Si Si O O O O O Si O O O O O Si O O Si Si Si O O O O O Si O Si O O Si O Si O O O O O O Si Si Si O Si O Si O O O O O Si Si Si O O O O O O O Hf O O Hf Hf O Hf O Hf O O Hf O O O Hf O O Hf O Hf O O Hf O O O O Hf O O O Hf Hf O O O Hf O Hf O Hf O O O Hf O Hf O Hf O O O Hf O O Hf O O Hf O Hf O O O Hf O O O Sc O Ca Sc Ca O Ca Sc O O O O Sc O Ca O O", "tags": "011101101001001000001100111100000101100011010011010001100011010011011000122121121211212112122221111211222212211222212111211221121211122122112122111111111111111111", "positions_angstrom": [[3.617, 1.126, 7.623], [1.395, 1.729, 10.984], [7.5, 0.969, 12.079], [8.011, 1.067, 10.523], [2.63, 7.328, 5.797], [6.861, 4.701, 11.175], [2.501, 4.148, 12.108], [6.095, 4.151, 6.034], [8.148, 7.76, 10.791], [1.507, 3.139, 6.419], [9.418, 0.23, 6.251], [2.017, 8.043, 10.357], [2.141, 4.634, 6.18], [0.182, 6.115, 6.242], [6.299, 3.31, 10.448], [10.441, 2.784, 6.087], [6.279, 2.517, 6.224], [1.749, 6.162, 6.573], [7.219, 9.412, 7.102], [8.988, 1.961, 8.173], [1.422, 3.365, 11.186], [6.041, 1.595, 12.5], [2.459, 2.173, 5.523], [8.832, 9.543, 7.203], [6.93, 4.642, 12.774], [5.537, 8.192, 11.528], [0.002, 6.645, 11.284], [4.119, 1.4, 17.928], [9.32, 8.074, 6.807], [2.61, 7.685, 8.892], [4.846, 8.746, 6.564], [6.202, 2.205, 7.823], [6.778, 5.261, 7.024], [8.791, 2.225, 14.579], [9.443, 6.507, 7.179], [0.096, 1.251, 10.162], [7.407, 9.869, 12.359], [1.699, 2.822, 8.014], [9.465, 6.393, 8.81], [7.808, 2.2, 5.772], [1.543, 7.085, 11.628], [5.861, 5.88, 10.653], [3.26, 8.761, 6.34], [2.477, 5.709, 11.687], [5.09, 1.649, 5.507], [9.194, 1.832, 6.549], [2.728, 1.498, 10.038], [7.161, 8.305, 12.004], [9.324, 9.931, 8.702], [8.39, 5.111, 10.743], [3.969, 6.852, 9.206], [2.619, 8.9, 7.818], [6.53, 4.688, 8.524], [1.461, 1.049, 12.432], [4.754, 2.376, 13.168], [3.077, 2.262, 8.65], [6.088, 8.315, 7.47], [6.265, 6.781, 6.979], [9.141, 6.506, 10.401], [2.08, 3.93, 13.687], [3.602, 1.123, 5.992], [3.973, 3.387, 12.101], [8.343, 5.433, 6.68], [1.749, 6.509, 8.18], [8.595, 1.704, 13.038], [8.526, 3.809, 14.898], [5.746, 3.326, 8.901], [9.211, 0.923, 9.422], [5.294, 7.282, 10.136], [5.972, 8.356, 9.102], [3.092, 10.142, 5.49], [4.138, 3.494, 8.751], [1.131, 4.195, 17.873], [0.163, 7.821, 21.487], [0.212, 9.572, 23.441], [7.834, 1.422, 15.588], [1.578, 9.57, 21.966], [3.839, 7.54, 17.485], [9.9, 5.993, 14.784], [6.826, 2.563, 21.985], [10.384, 7.842, 19.327], [5.415, 0.818, 21.497], [7.96, 5.687, 14.222], [1.259, 6.052, 19.756], [9.418, 4.314, 23.077], [4.371, 6.224, 14.882], [8.27, 9.568, 23.507], [10.296, 4.302, 19.34], [1.955, 5.625, 16.068], [7.938, 4.313, 21.698], [3.725, 4.196, 18.038], [6.826, 6.064, 21.985], [3.013, 9.568, 23.501], [8.272, 6.068, 23.507], [1.577, 2.569, 21.964], [6.531, 9.478, 19.889], [5.059, 7.812, 19.391], [6.388, 7.82, 17.855], [3.977, 6.125, 19.601], [6.83, 9.565, 21.98], [1.327, 9.49, 19.8], [1.351, 0.721, 17.806], [5.456, 2.564, 23.457], [5.411, 4.313, 21.498], [1.576, 6.07, 21.966], [2.692, 7.82, 21.683], [9.232, 6.048, 19.585], [7.941, 7.815, 21.693], [9.416, 7.816, 23.077], [5.3, 4.47, 19.356], [9.204, 4.637, 17.461], [5.412, 7.809, 21.498], [8.271, 2.563, 23.51], [9.418, 0.817, 23.076], [5.457, 6.062, 23.458], [2.459, 9.413, 17.719], [0.161, 4.319, 21.485], [5.395, 0.714, 19.312], [8.998, 7.826, 17.781], [7.138, 6.36, 15.909], [0.214, 2.569, 23.442], [2.473, 2.523, 17.875], [4.046, 9.564, 19.113], [4.159, 4.317, 23.079], [5.456, 9.566, 23.448], [2.479, 5.944, 18.082], [1.25, 7.771, 17.793], [2.695, 0.818, 21.681], [9.414, 2.436, 19.145], [4.16, 7.816, 23.079], [2.37, 9.44, 15.762], [2.467, 2.748, 15.936], [0.137, 0.826, 19.434], [2.691, 4.322, 21.683], [0.212, 6.068, 23.443], [5.353, 7.467, 15.977], [0.166, 0.823, 21.485], [4.161, 0.816, 23.077], [9.338, 9.782, 19.339], [6.157, 2.589, 19.785], [7.943, 0.816, 21.69], [7.831, 6.107, 17.997], [3.014, 2.569, 23.493], [3.014, 6.071, 23.498], [6.712, 0.562, 17.817], [3.501, 4.477, 15.148], [6.513, 4.52, 17.829], [3.506, 9.37, 13.639], [7.735, 9.388, 18.243], [5.576, 0.916, 15.685], [3.794, 1.154, 13.747], [7.788, 2.683, 17.535], [1.758, 1.874, 14.222], [6.559, 6.124, 19.816], [1.479, 2.514, 19.834], [5.044, 3.176, 14.558], [5.265, 9.208, 15.164], [0.046, 4.429, 15.845], [1.776, 7.89, 12.996], [1.09, 7.513, 15.13], [7.497, 7.408, 13.287], [10.405, 2.263, 14.986]]}, "structure_after_r2SCAN": {"cell_angstrom": [10.5, 10.5, 29.0], "elements": "O Si Si O O Si Si O O Si O O O O O O Si Si O O O O O Si O O O O O Si O O Si Si Si O O O O O Si O Si O O Si O Si O O O O O O Si Si Si O Si O Si O O O O O Si Si Si O O O O O O O Hf O O Hf Hf O Hf O Hf O O Hf O O O Hf O O Hf O Hf O O Hf O O O O Hf O O O Hf Hf O O O Hf O Hf O Hf O O O Hf O Hf O Hf O O O Hf O O Hf O O Hf O Hf O O O Hf O O O Sc O Ca Sc Ca O Ca Sc O O O O Sc O Ca O O", "tags": "011101101001001000001100111100000101100011010011010001100011010011011000122121121211212112122221111211222212211222212111211221121211122122112122111111111111111111", "positions_angstrom": [[3.617, 1.126, 7.623], [1.358, 1.644, 10.916], [7.42, 0.892, 11.97], [7.902, 0.991, 10.418], [2.63, 7.328, 5.797], [6.813, 4.67, 11.145], [2.428, 4.047, 12.048], [6.095, 4.151, 6.034], [8.099, 7.729, 10.758], [1.507, 3.139, 6.419], [9.418, 0.23, 6.251], [1.997, 8.001, 10.358], [2.141, 4.634, 6.18], [0.182, 6.115, 6.242], [6.288, 3.274, 10.433], [10.441, 2.784, 6.087], [6.279, 2.517, 6.224], [1.749, 6.162, 6.573], [7.219, 9.412, 7.102], [8.988, 1.961, 8.173], [1.349, 3.271, 11.129], [5.959, 1.492, 12.4], [2.459, 2.173, 5.523], [8.832, 9.543, 7.203], [6.796, 4.54, 12.731], [5.48, 8.169, 11.513], [-0.048, 6.597, 11.266], [3.777, 1.125, 17.793], [9.32, 8.074, 6.807], [2.61, 7.685, 8.892], [4.846, 8.746, 6.564], [6.202, 2.205, 7.823], [6.778, 5.261, 7.024], [8.695, 2.088, 14.427], [9.443, 6.507, 7.179], [0.031, 1.209, 10.147], [7.374, 9.81, 12.328], [1.699, 2.822, 8.014], [9.465, 6.393, 8.81], [7.808, 2.2, 5.772], [1.498, 6.991, 11.576], [5.837, 5.867, 10.633], [3.26, 8.761, 6.34], [2.407, 5.609, 11.625], [5.09, 1.649, 5.507], [9.194, 1.832, 6.549], [2.711, 1.447, 10.002], [7.111, 8.256, 11.973], [9.324, 9.931, 8.702], [8.351, 5.091, 10.768], [3.969, 6.852, 9.206], [2.619, 8.9, 7.818], [6.53, 4.688, 8.524], [1.422, 0.872, 12.314], [4.664, 2.261, 13.06], [3.077, 2.262, 8.65], [6.088, 8.315, 7.47], [6.265, 6.781, 6.979], [9.098, 6.478, 10.383], [1.994, 3.756, 13.604], [3.602, 1.123, 5.992], [3.905, 3.299, 12.015], [8.343, 5.433, 6.68], [1.749, 6.509, 8.18], [8.539, 1.652, 12.868], [8.413, 3.662, 14.765], [5.746, 3.326, 8.901], [9.163, 0.903, 9.395], [5.284, 7.271, 10.115], [5.972, 8.356, 9.102], [3.092, 10.142, 5.49], [4.138, 3.494, 8.751], [0.878, 3.99, 17.646], [-0.16, 7.598, 21.24], [-0.112, 9.349, 23.194], [7.734, 1.227, 15.38], [1.254, 9.348, 21.72], [3.614, 7.339, 17.262], [9.785, 5.858, 14.655], [6.503, 2.341, 21.738], [10.12, 7.644, 19.074], [5.092, 0.596, 21.25], [7.861, 5.568, 14.112], [0.97, 5.847, 19.513], [9.095, 4.092, 22.83], [4.19, 6.002, 14.699], [7.947, 9.345, 23.26], [10.012, 4.106, 19.096], [1.782, 5.432, 15.887], [7.614, 4.091, 21.451], [3.474, 3.982, 17.785], [6.503, 5.842, 21.738], [2.69, 9.346, 23.254], [7.949, 5.845, 23.26], [1.254, 2.347, 21.717], [6.274, 9.26, 19.636], [4.8, 7.588, 19.147], [6.151, 7.619, 17.63], [3.707, 5.902, 19.375], [6.506, 9.343, 21.734], [1.034, 9.299, 19.568], [1.039, 0.534, 17.578], [5.133, 2.341, 23.21], [5.088, 4.09, 21.252], [1.253, 5.848, 21.72], [2.369, 7.598, 21.436], [8.954, 5.86, 19.384], [7.618, 7.593, 21.446], [9.093, 7.594, 22.83], [5.031, 4.252, 19.106], [8.952, 4.443, 17.274], [5.089, 7.586, 21.251], [7.948, 2.341, 23.263], [9.095, 0.594, 22.829], [5.134, 5.839, 23.21], [2.225, 9.284, 17.535], [-0.162, 4.096, 21.238], [5.139, 0.487, 19.077], [8.752, 7.613, 17.54], [6.933, 6.173, 15.736], [-0.11, 2.347, 23.195], [2.19, 2.309, 17.696], [3.785, 9.331, 18.938], [3.836, 4.095, 22.832], [5.133, 9.343, 23.201], [2.232, 5.762, 17.871], [1.025, 7.605, 17.557], [2.372, 0.595, 21.434], [9.113, 2.236, 18.91], [3.836, 7.594, 22.832], [2.229, 9.359, 15.59], [2.317, 2.523, 15.782], [-0.187, 0.627, 19.19], [2.368, 4.1, 21.436], [-0.111, 5.845, 23.196], [5.141, 7.275, 15.758], [-0.158, 0.601, 21.238], [3.838, 0.594, 22.83], [9.05, 9.57, 19.092], [5.885, 2.371, 19.536], [7.62, 0.593, 21.443], [7.577, 5.903, 17.796], [2.691, 2.346, 23.246], [2.691, 5.848, 23.251], [6.424, 0.355, 17.547], [3.39, 4.252, 15.103], [6.236, 4.328, 17.58], [3.404, 9.25, 13.379], [7.475, 9.185, 17.965], [5.461, 0.674, 15.396], [3.72, 1.014, 13.6], [7.522, 2.504, 17.285], [1.65, 1.663, 14.106], [6.276, 5.903, 19.582], [1.163, 2.307, 19.608], [4.95, 2.993, 14.484], [5.117, 8.99, 14.902], [-0.099, 4.252, 15.655], [1.718, 7.779, 12.946], [0.954, 7.374, 15.007], [7.422, 7.325, 13.232], [10.294, 2.112, 14.848]]}, "run_times": ["melt and quench of 2 cells with the learned potential PET-MAD, 64 runs (162 atoms): 2,606 to 8,072 s each on 4 vCPUs (AMD EPYC, Intel Xeon).", "r²SCAN relaxation, 128 runs (162 atoms): 84 to 991 s each on 16 vCPUs (AMD EPYC, Intel Xeon).", "HSE06 single point, 4 runs (162 atoms): 425 to 813 s each on 16 vCPUs (AMD EPYC, Intel Xeon)."]}